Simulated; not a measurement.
{"formula": "SrMgSi", "space_group": "Pnma", "property": "point defect", "of": {"defect": "Mg vacancy"}, "method": {"name": "r²SCAN supercell at one k-point, searched from several starting structures in PBEsol, corrected for its size, and set against HSE06's band edges", "program": "VASP 6.6.1, with our DFT code for the band edges and the permittivity, and pydefect 0.10.1 for the correction"}, "notes": ["Charges from +2 to −2 were calculated, in a supercell of 48 atoms whose images lie 11.5 Å apart. There, at one mean-value k-point, away from Γ, VASP relaxed 19 defect structures with PBEsol, and then, with r²SCAN, the best at each charge that the defect held. A relaxation stops, often at its first step in the second functional, once it is predicted to gain under 4 meV more in the first or 8 meV in the second, and that gain is counted. One that runs out of steps may have up to 50 meV left. The size correction (after Kumagai and Oba) uses a static permittivity of 24 to 30 by axis, from our DFT code's perturbation theory with r²SCAN. That functional gives this crystal a direct gap of only 0.27 eV, so the permittivity is a rough one, from a coarse k-mesh that avoids the points of high symmetry.", "Aligned by the mean electrostatic potential, HSE06's valence-band top lies 0.16 eV below r²SCAN's, and its conduction-band bottom 0.04 eV below r²SCAN's, whose gap is 0.23 eV with the supercell's settings. Unless it is said below, a deep level stays put while those edges move, so its depth changes by that edge's shift.", "At a charge of 0 or above, the vacancy's holes can bond the anions around it in many ways. So further starting structures brought those anions together, or moved one towards the empty site. The most promising new structures, if any, were also relaxed in r²SCAN, and count where it finds them clearly lower. A still lower one isn't ruled out.", "Only the nearest neighbours are listed, so longer bonds may be left out.", "The remaining notes are on the crystal's structure and ground state.", "A real form can lie above another if it is made at high pressure or temperature. DFT can also misrank two forms, as r²SCAN puts rutile above anatase, and hcp Co above bcc."], "caution": "The crystal's structure or ground state is in some doubt; see the notes after the results.", "values": {"host_band_gap_eV": 0.35, "stable_charges": [0, -1, -2], "transition_levels": [{"charges": "0/-1", "above_valence_band_eV": 0.01, "below_conduction_band_eV": 0.35, "kind": "shallow acceptor"}, {"charges": "-1/-2", "above_valence_band_eV": 0.03, "below_conduction_band_eV": 0.32, "kind": "shallow acceptor"}], "formation_energy_with_fermi_level_at_valence_band_top_eV": {"+2": 2.14, "0": 1.61, "-1": 1.62, "-2": 1.65}, "formation_energy_with_fermi_level_in_mid_gap_eV": 1.3, "growth_for_these_energies": {"favours_the_defect": "most", "chemical_potentials_from_elements_at_0_K_eV": {"Mg": -0.3}, "in_equilibrium_with": ["solid SrSi from the Materials Project"]}, "opposite_growth": {"chemical_potentials_from_elements_at_0_K_eV": {"Mg": 0.0}, "in_equilibrium_with": ["elemental Mg"], "adds_to_formation_energy_eV": 0.3}}, "structure": {"cell": {"a": 7.82, "b": 4.597, "c": 8.476}, "sites": [["Sr", "4c", 0.0139, 0.25, 0.1843], ["Mg", "4c", 0.1427, 0.25, 0.5646], ["Si", "4c", 0.2824, 0.25, 0.8923]], "relaxed_in": "r²SCAN", "starting_structure": "a calculated one from the Materials Project"}, "ground_state": {"method": "r²SCAN", "program": "our DFT code", "energy_above_hull_meV_per_atom": 12, "magnetic_order": "none"}, "notes_on_the_results": {"notes": ["The level (0/−1) is shallow: no deeper state of its hole was found by a search that began in PBEsol, and a hydrogen-like model with a calculated band mass of 0.37 free-electron masses binds it by under 0.01 eV. The level (−1/−2) is shallow: no deeper state of its hole was found by a search that began in PBEsol, and a hydrogen-like model with a calculated band mass of 0.37 free-electron masses binds it by roughly 0.03 eV. No positive state was found to be stable in the gap (though the crossing (+2/−2) lies only 0.12 eV inside the valence band).", "At a charge of −2, its 4 nearest Si (at first 2.79 to 2.98 Å away) move about 0.15 Å outwards, its 3 nearest Sr (at first 3.37 Å away) move about 0.25 Å inwards, and its 2 nearest Mg (at first 3.39 Å away) move about 0.05 Å outwards.", "At a charge of +2 it or the atoms near it can rearrange, but the best such structure that was found misses being stable by 0.52 eV where it comes nearest: one Si atom nearby moves 3.2 Å, into the empty site, and then has 3 Si at 2.57 to 2.67 Å.", "The remaining notes are on the crystal's structure and ground state.", "The crystal lies 12 meV per atom above another structure of this formula, one built by analogy with a form of BaMgSi, in space group P4/nmm.", "In r²SCAN, a gap as narrow as this crystal's is often half the real one, or less."], "on_the_method": {"known_error": "This sort of defect wasn't checked systematically, but donors' levels deeper than 0.1 eV were 0.4 eV from measured ones on average, and anion vacancies' 0.6 eV; formation energies were 0.5 eV off for Schottky and Frenkel pairs, nearly all in halides, and a like calculation of neutral oxygen vacancies was 0.8 eV off."}}, "run_times": {"this_property": ["Our DFT code, r²SCAN single point (12 atoms, 45 k-points): 5 s on 4 vCPUs (AMD EPYC).", "Our DFT code, HSE06 single point with band energies, 2 runs (12 atoms, 54 k-points, bands at 4 k-points): 80 to 91 s each on 16 vCPUs (Intel Xeon).", "Our DFT code, r²SCAN single point with band energies (12 atoms, 72 k-points, bands at 4 k-points): 7 s on 4 vCPUs (AMD EPYC).", "Our DFT code, r²SCAN DFPT permittivity and Born charges with their ground state (12 atoms, 45 k-points): 98 s on 16 vCPUs (Intel Xeon).", "Our DFT code, r²SCAN DFPT Γ-point phonons with their ground state (12 atoms, 45 k-points): 7.0 min on 16 vCPUs (Intel Xeon).", "pydefect, finite-size charge corrections, 17 runs: 2 to 3 s each on 4 vCPUs (AMD EPYC), summing to 39 s.", "Its runs, timed or not, include those on the perfect crystal, and any on an element, but not those behind its hull of competing phases."]}}